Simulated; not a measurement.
{"molecule": "TaO(NH2)3", "what": "How triamidooxotantalum ionises, takes up an electron and breaks into ions, in the gas", "formula": "H6N3OTa", "ligands": {"NH2": "amido"}, "about": "Each species is calculated as one molecule in vacuum, in its lowest form found. Molecules are chosen to fill series, and some have never been made.", "series": ["The ions of MO(NH2)3, in the gas", "The ions of Ta(O)X3, in the gas", "The ions of TaO(NH2)ₙ, in the gas", "Ions by the loss of O from MO(NH2)3, in the gas", "Ions by the loss of O from Ta(O)X3, in the gas", "Ions by the loss of O from TaO(NH2)ₙ, in the gas", "Ions by the loss of NH2 from MO(NH2)3, in the gas", "Ions by the loss of X from Ta(O)X3, in the gas", "Ions by the loss of NH2 from TaO(NH2)ₙ, in the gas"], "method": {"program": "PySCF 2.15.1, with density fitting. Our own code converges most of its orbitals, by direct minimisation, moves the atoms, and does some of its sums in a faster order.", "structures": "Relaxed in ωB97X-D3(BJ) and def2-TZVP (def2-SVP on C and H past 12 atoms), with core potentials beyond Kr, and with diffuse s and p functions for an anion. Differences of its forces gave the harmonic vibrations. Hirshfeld's charges and spins rest on spherical, spin-restricted Hartree–Fock atoms in their ground configurations, with fractional fillings.", "search": "A neutral's shapes, conformers and spins were searched with the learned potential OrbMol-v2, and then with DFT. Each ion was relaxed in its likely spins, first in def2-SVP, from the neutral's structure, from forms that the potential proposed and, with up to 8 atoms, from stretched and bent ones. It's the lowest form that any start reached, even if its bonds changed. Other isomers weren't searched for, and may lie lower.", "energies": "Differences of single points on those structures, with all electrons and scalar relativity (X2C), in x2c-TZVPPall with diffuse s, p and d functions (on H, x2c-TZVPall with a diffuse s). Each electronic state is the lowest found in ωB97X-D3(BJ), and the other methods start from it. Open shells are unrestricted, and so is a singlet where that was found to lower it. The main method is ωB97M-V, whose VV10 term is added after convergence, and B2GP-PLYP is a double hybrid. Each species has the spin that is lowest in ωB97M-V, unless all three other functionals put another lower. PBE0, and r²SCAN more so, tend to spread a hole or an extra electron too widely, which makes such ions too stable. An anion counts only if it holds its electron, in ωB97M-V and at its own structure, since the energy of one that doesn't depends on the basis.", "CCSD(T)": "On BHandHLYP's determinant of the same state, in x2c-QZVPPall with diffuse s to f functions (on H, x2c-TZVPPall with diffuse s and p). The empty orbitals are cut to the natural ones with fillings over about 10⁻⁴, and MP2 adds the rest. The valence is correlated, with the outer core of groups 1 to 12 and the filled d shell of groups 13 and 14. It isn't extrapolated to a complete basis.", "shared_terms": "Every method's value includes the same spin–orbit shift, from two-component X2C with Boettger's screening, in a split-valence basis, with 30% exact and 70% non-collinear Slater exchange, whose spin part is scaled where a transition metal's spin would otherwise change. In tests that scaling itself lowered a state by up to 0.14 eV (2% of an ionisation energy), and which states had it isn't recorded. The shift can also miss much of a degenerate level's lowering, which matters most in small radicals of heavy metals. Adiabatic values and thresholds are for 0 K, with the same unscaled zero-point energies. Vertical ones have none. An affinity is positive where the anion lies below the neutral.", "neutrals_whose_search_was_refined_in_PBE0-D3(BJ)_in_dft": ["TaO(NH2)3", "TaO(NH2)2", "NH2"]}, "checks_against_measurements": ["On 24 measured vertical ionisation energies of transition metals' compounds (d⁰ and d¹⁰ halides and oxides, metallocenes and two carbonyls), ωB97M-V is off by a mean of 0.22 eV (2.3%), which passes the limit of 5% that was set beforehand, as do its trends. It had no case like this one, so this counts as unchecked.", "On 23 measured adiabatic ionisation energies of transition metals' compounds (small oxides, carbonyls, Cp compounds and three monofluorides), ωB97M-V is off by a mean of 0.22 eV (2.9%), which passes the limit of 5% that was set beforehand, as do its trends. It had no case like this one, so this counts as unchecked.", "On 36 measured adiabatic electron affinities of transition metals' compounds (mostly oxides and carbonyls, with only two halides), ωB97M-V is off by a mean of 0.20 eV (9.8%), which passes the limit of 12% that was set beforehand, as do its trends. It had no case like this one, so this counts as unchecked.", "On 14 measured vertical detachment energies (two thirds of them of metal halides' closed-shell anions), ωB97M-V is off by a mean of 0.13 eV (2.7%), but that is too few to judge. It gave no value for 1 more. Its mean signed error is -2.0%, and its largest is 0.22 eV. Its differences between related molecules are 17% off, and 5 of the 5 that are clearly not zero have the right sign. The other methods' mean errors are PBE0-D3(BJ) 11.1% on 14, r²SCAN-D4 15.0% on 14, B2GP-PLYP-D3(BJ) 5.4% on 14, CCSD(T) 1.2% on 14.", "On 16 measured thresholds of dissociative ionisation (of halomethanes, three hydrides and three carbonyls), ωB97M-V is off by a mean of 0.25 eV (2.1%), which passes the limit of 3% that was set beforehand, as do its trends. It had no case like this one, so this counts as unchecked.", "Vertical affinities and the other thresholds have no check of their own."], "check_of_the_search": "120 of these molecules, of up to 25 atoms, were drawn at random and calculated again from other starts, with twice the search. Of 63 main-group ones, 59 kept their ionisation energies and adiabatic affinity within 0.05 eV (about 0.5% of an ionisation energy), and in 1 a value changed by over 0.2 eV or only one search found the ion. Of 57 with a transition metal, 54 kept their ionisation energies and adiabatic affinity within 0.05 eV (about 0.5% of an ionisation energy), and in none a value changed by over 0.2 eV or only one search found the ion.", "check_in_a_second_code": "Psi4 1.11 repeated ωB97M-V's single points for 56 small molecules drawn at random, from its own first guess and with no search for the electronic state. Of 99 adiabatic ionisation energies and affinities, 88 agree within 0.02 eV (about 0.2% of an ionisation energy, or 1% of an affinity), and 9 differ by over 0.1 eV. In 8 of those Psi4's total energies are the higher, as they would be if it stopped in a higher state. The median difference is 0.3 meV. ", "doubts": ["Some of these results are doubtful; see the notes after them."], "ionisation": {"vertical_ionisation_energy": {"eV": {"ωB97M-V": 9.19, "PBE0-D3(BJ)": 8.78, "r²SCAN-D4": 8.52, "B2GP-PLYP-D3(BJ)": 9.0, "CCSD(T)": 9.1}, "agreement": "They agree on its sign, and span 0.67 eV (7% of ωB97M-V's).", "of_which_eV": {"spin–orbit": 0.0}}, "adiabatic_ionisation_energy": {"eV": {"ωB97M-V": 9.02, "PBE0-D3(BJ)": 8.79, "r²SCAN-D4": 8.62, "B2GP-PLYP-D3(BJ)": 8.92, "CCSD(T)": 8.98}, "agreement": "They agree on its sign, and span 0.40 eV (4% of ωB97M-V's).", "of_which_eV": {"zero-point": 0.02, "spin–orbit": 0.01}}, "the_ion's_relaxation_from_the_neutral's_structure_in_ωB97M-V_eV": -0.2, "the_orbital_that_is_emptied_in_ωB97M-V": {"percent_on": {"N 2p": 99}, "rms_radius_Å": 2.1, "without_that_electron_it_is_a": "doublet"}}, "attachment": {"adiabatic_electron_affinity": {"eV": {"ωB97M-V": -0.32, "PBE0-D3(BJ)": -0.36, "r²SCAN-D4": -0.37, "B2GP-PLYP-D3(BJ)": -0.42, "CCSD(T)": -0.28}, "agreement": "They agree on its sign, and span 0.14 eV (44% of ωB97M-V's).", "of_which_eV": {"zero-point": 0.06, "spin–orbit": -0.04}}, "anion's_vertical_detachment_energy": {"eV": {"ωB97M-V": 0.78, "PBE0-D3(BJ)": 0.78, "r²SCAN-D4": 0.75, "B2GP-PLYP-D3(BJ)": 0.64, "CCSD(T)": 0.74}, "agreement": "They agree on its sign, and span 0.14 eV (18% of ωB97M-V's).", "of_which_eV": {"spin–orbit": 0.0}}, "the_extra_electron's_orbital_in_the_relaxed_anion_in_ωB97M-V": {"percent_on": {"Ta 5d": 67, "Ta 6s": 14, "H 1s": 8, "beyond the free atoms' filled and partly filled shells": 5}, "rms_radius_Å": 1.9, "without_that_electron_it_is_a": "singlet"}, "notes": ["At the neutral's structure, TaO(NH2)3⁻ isn't bound in these calculations, so no vertical affinity is given.", "In ωB97M-V the anion lies above the neutral and a free electron, so it's at best metastable.", "With its dipole of 3.9 D in ωB97M-V, the neutral may hold an electron very weakly at its own structure, farther out than these bases reach."]}, "breaking": {"a_threshold_is": "The least energy that an electron has to bring, for two parts at rest in their lowest forms. An ion can appear later than that, since no barrier or rate of breaking is calculated, and attachment happens only at the molecule's resonances, which aren't calculated either. A negative threshold means that the step gives out energy. To break a bond into neutrals or an ion pair, an electron usually has to excite the molecule first, which can take several eV more than the energy given. Only the breaks that are listed were calculated, and another, such as one within a ligand or the loss of H2 or HX, may need less.", "breaks": [{"parts": [{"species": "Ta(NH2)3", "name": "triamidotantalum", "spins": {"Ta(NH2)3": "singlet", "Ta(NH2)3⁺": "doublet", "Ta(NH2)3⁻": "doublet"}, "in_ωB97M-V_eV": {"adiabatic ionisation energy": 5.64, "adiabatic electron affinity": -0.11}}, {"species": "O", "name": "oxygen atom", "spins": {"O": "triplet", "O⁺": "quartet", "O⁻": "doublet"}, "in_ωB97M-V_eV": {"adiabatic ionisation energy": 13.79, "adiabatic electron affinity": 1.47}}], "thresholds": [{"bond dissociation energy at 0 K": "TaO(NH2)3 → Ta(NH2)3 + O", "eV": {"ωB97M-V": 8.29, "PBE0-D3(BJ)": 8.34, "r²SCAN-D4": 8.65, "B2GP-PLYP-D3(BJ)": 8.52, "CCSD(T)": 8.38}, "agreement": "They agree on its sign, and span 0.36 eV (4% of ωB97M-V's).", "of_which_eV": {"zero-point": -0.16, "spin–orbit": 0.0}}, {"dissociative ionisation": "e⁻ + TaO(NH2)3 → Ta(NH2)3⁺ + O + 2 e⁻", "eV": {"ωB97M-V": 13.93, "PBE0-D3(BJ)": 13.77, "r²SCAN-D4": 13.98, "B2GP-PLYP-D3(BJ)": 14.1, "CCSD(T)": 14.07}, "agreement": "They agree on its sign, and span 0.33 eV (2% of ωB97M-V's).", "of_which_eV": {"zero-point": -0.07, "spin–orbit": 0.05}, "dissociation_energy_of_TaO(NH2)3⁺_into_these_in_ωB97M-V_eV": 4.91}, {"dissociative ionisation": "e⁻ + TaO(NH2)3 → Ta(NH2)3 + O⁺ + 2 e⁻", "eV": {"ωB97M-V": 22.08, "PBE0-D3(BJ)": 22.16, "r²SCAN-D4": 22.34, "B2GP-PLYP-D3(BJ)": 22.17, "CCSD(T)": 21.88}, "agreement": "They agree on its sign, and span 0.46 eV (2% of ωB97M-V's).", "of_which_eV": {"zero-point": -0.16, "spin–orbit": 0.01}, "dissociation_energy_of_TaO(NH2)3⁺_into_these_in_ωB97M-V_eV": 13.06}, {"dissociative attachment": "e⁻ + TaO(NH2)3 → Ta(NH2)3⁻ + O", "eV": {"ωB97M-V": 8.4, "PBE0-D3(BJ)": 8.3, "r²SCAN-D4": 8.6, "B2GP-PLYP-D3(BJ)": 8.72, "CCSD(T)": 8.33}, "agreement": "They agree on its sign, and span 0.42 eV (5% of ωB97M-V's).", "of_which_eV": {"zero-point": -0.18, "spin–orbit": 0.05}, "dissociation_energy_of_TaO(NH2)3⁻_into_these_in_ωB97M-V_eV": 8.08}, {"dissociative attachment": "e⁻ + TaO(NH2)3 → Ta(NH2)3 + O⁻", "eV": {"ωB97M-V": 6.82, "PBE0-D3(BJ)": 6.97, "r²SCAN-D4": 7.16, "B2GP-PLYP-D3(BJ)": 7.15, "CCSD(T)": 6.99}, "agreement": "They agree on its sign, and span 0.34 eV (5% of ωB97M-V's).", "of_which_eV": {"zero-point": -0.16, "spin–orbit": 0.0}, "dissociation_energy_of_TaO(NH2)3⁻_into_these_in_ωB97M-V_eV": 6.5}, {"ion pair": "e⁻ + TaO(NH2)3 → Ta(NH2)3⁺ + O⁻ + e⁻", "eV": {"ωB97M-V": 12.46, "PBE0-D3(BJ)": 12.4, "r²SCAN-D4": 12.49, "B2GP-PLYP-D3(BJ)": 12.72, "CCSD(T)": 12.68}, "agreement": "They agree on its sign, and span 0.32 eV (3% of ωB97M-V's).", "of_which_eV": {"zero-point": -0.07, "spin–orbit": 0.05}}]}, {"parts": [{"species": "TaO(NH2)2", "name": "diamidooxotantalum", "spins": {"TaO(NH2)2": "doublet", "TaO(NH2)2⁺": "singlet", "TaO(NH2)2⁻": "singlet"}, "in_ωB97M-V_eV": {"adiabatic ionisation energy": 7.13, "adiabatic electron affinity": 0.77}}, {"species": "NH2", "name": "amino radical", "spins": {"NH2": "doublet", "NH2⁺": "triplet", "NH2⁻": "singlet"}, "in_ωB97M-V_eV": {"adiabatic ionisation energy": 11.11, "adiabatic electron affinity": 0.67}}], "thresholds": [{"bond dissociation energy at 0 K": "TaO(NH2)3 → TaO(NH2)2 + NH2", "eV": {"ωB97M-V": 4.46, "PBE0-D3(BJ)": 4.36, "r²SCAN-D4": 4.3, "B2GP-PLYP-D3(BJ)": 4.48, "CCSD(T)": 4.42}, "agreement": "They agree on its sign, and span 0.18 eV (4% of ωB97M-V's).", "of_which_eV": {"zero-point": -0.16, "spin–orbit": 0.05}}, {"dissociative ionisation": "e⁻ + TaO(NH2)3 → TaO(NH2)2⁺ + NH2 + 2 e⁻", "eV": {"ωB97M-V": 11.59, "PBE0-D3(BJ)": 11.42, "r²SCAN-D4": 11.37, "B2GP-PLYP-D3(BJ)": 11.48, "CCSD(T)": 11.51}, "agreement": "They agree on its sign, and span 0.22 eV (2% of ωB97M-V's).", "of_which_eV": {"zero-point": -0.11, "spin–orbit": 0.0}, "dissociation_energy_of_TaO(NH2)3⁺_into_these_in_ωB97M-V_eV": 2.57}, {"dissociative ionisation": "e⁻ + TaO(NH2)3 → TaO(NH2)2 + NH2⁺ + 2 e⁻", "eV": {"ωB97M-V": 15.57, "PBE0-D3(BJ)": 15.45, "r²SCAN-D4": 15.38, "B2GP-PLYP-D3(BJ)": 15.56, "CCSD(T)": 15.54}, "agreement": "They agree on its sign, and span 0.19 eV (1% of ωB97M-V's).", "of_which_eV": {"zero-point": -0.22, "spin–orbit": 0.05}, "dissociation_energy_of_TaO(NH2)3⁺_into_these_in_ωB97M-V_eV": 6.55}, {"dissociative attachment": "e⁻ + TaO(NH2)3 → TaO(NH2)2⁻ + NH2", "eV": {"ωB97M-V": 3.7, "PBE0-D3(BJ)": 3.7, "r²SCAN-D4": 3.71, "B2GP-PLYP-D3(BJ)": 3.66, "CCSD(T)": 3.5}, "agreement": "They agree on its sign, and span 0.21 eV (6% of ωB97M-V's).", "of_which_eV": {"zero-point": -0.21, "spin–orbit": 0.05}, "dissociation_energy_of_TaO(NH2)3⁻_into_these_in_ωB97M-V_eV": 3.38}, {"dissociative attachment": "e⁻ + TaO(NH2)3 → TaO(NH2)2 + NH2⁻", "eV": {"ωB97M-V": 3.79, "PBE0-D3(BJ)": 3.82, "r²SCAN-D4": 3.77, "B2GP-PLYP-D3(BJ)": 3.83, "CCSD(T)": 3.69}, "agreement": "They agree on its sign, and span 0.14 eV (4% of ωB97M-V's).", "of_which_eV": {"zero-point": -0.17, "spin–orbit": 0.05}, "dissociation_energy_of_TaO(NH2)3⁻_into_these_in_ωB97M-V_eV": 3.48}, {"ion pair": "e⁻ + TaO(NH2)3 → TaO(NH2)2⁺ + NH2⁻ + e⁻", "eV": {"ωB97M-V": 10.92, "PBE0-D3(BJ)": 10.88, "r²SCAN-D4": 10.84, "B2GP-PLYP-D3(BJ)": 10.84, "CCSD(T)": 10.79}, "agreement": "They agree on its sign, and span 0.13 eV (1% of ωB97M-V's).", "of_which_eV": {"zero-point": -0.12, "spin–orbit": 0.0}}]}], "notes": ["In ωB97M-V the lowest dissociative ionisation here is e⁻ + TaO(NH2)3 → TaO(NH2)2⁺ + NH2 + 2 e⁻, at 11.59 eV. It's the lowest in the other methods too.", "In ωB97M-V the lowest dissociative attachment here is e⁻ + TaO(NH2)3 → TaO(NH2)2⁻ + NH2, at 3.70 eV. It's the lowest in the other methods too."]}, "structures": [{"species": "TaO(NH2)3", "spin": "singlet", "in_ωB97X-D3(BJ)": {"parts": [{"part": "Ta", "count": 1, "Hirshfeld_charge_e": 0.78}, {"part": "O", "count": 1, "distances_Å": {"Ta–O": 1.719}, "Hirshfeld_charge_e": -0.42}, {"part": "NH2", "count": 3, "distances_Å": {"Ta–N": 1.997}, "Hirshfeld_charge_e": -0.12}], "angles_degrees": {"N–Ta–N": [111], "N–Ta–O": [108]}, "zero_point_energy_eV": 2.131, "atoms_Å": "Ta 0.000 0.000 0.000; O 0.716 0.889 -1.285; N -0.506 1.280 1.446; H -0.251 2.257 1.445; H -1.129 1.090 2.217; N 1.338 -1.322 0.669; H 2.224 -1.499 0.219; H 1.291 -1.827 1.542; N -1.617 -0.934 -0.707; H -1.994 -0.783 -1.631; H -2.112 -1.689 -0.255"}}, {"species": "TaO(NH2)3⁺", "spin": "doublet", "⟨S²⟩_in_ωB97M-V": 0.76, "starts_relaxed": {"by the learned potential": 32, "by DFT": 3}, "in_ωB97X-D3(BJ)": {"parts": [{"part": "Ta", "count": 1, "Hirshfeld_charge_e": 0.89, "Hirshfeld_spin": -0.04}, {"part": "O", "count": 1, "distances_Å": {"Ta–O": 1.698}, "Hirshfeld_charge_e": -0.34, "Hirshfeld_spin": 0.0}, {"part": "NH2", "count": 2, "distances_Å": {"Ta–N": 1.962}, "Hirshfeld_charge_e": 0.03, "Hirshfeld_spin": 0.08}, {"part": "NH2", "count": 1, "distances_Å": {"Ta–N": 2.18}, "Hirshfeld_charge_e": 0.39, "Hirshfeld_spin": 0.87}], "angles_degrees": {"N–Ta–N": [106, 119], "N–Ta–O": [102, 111]}, "zero_point_energy_eV": 2.147, "atoms_Å": "Ta 0.000 0.000 0.000; O 0.687 0.823 -1.316; N -0.306 1.223 1.504; H -0.881 1.046 2.321; H -0.012 2.194 1.513; N 1.617 -1.326 0.613; H 2.516 -1.353 0.125; H 1.625 -1.994 1.387; N -1.454 -1.175 -0.597; H -2.157 -1.616 -0.013; H -1.697 -1.324 -1.572"}}, {"species": "TaO(NH2)3⁻", "spin": "doublet", "⟨S²⟩_in_ωB97M-V": 0.75, "starts_relaxed": {"by the learned potential": 32, "by DFT": 3}, "in_ωB97X-D3(BJ)": {"parts": [{"part": "Ta", "count": 1, "Hirshfeld_charge_e": 0.44, "Hirshfeld_spin": 0.8}, {"part": "O", "count": 1, "distances_Å": {"Ta–O": 1.768}, "Hirshfeld_charge_e": -0.56, "Hirshfeld_spin": 0.01}, {"part": "NH2", "count": 2, "distances_Å": {"Ta–N": 2.081}, "Hirshfeld_charge_e": -0.32, "Hirshfeld_spin": 0.08}, {"part": "NH2", "count": 1, "distances_Å": {"Ta–N": 2.05}, "Hirshfeld_charge_e": -0.25, "Hirshfeld_spin": 0.02}], "angles_degrees": {"N–Ta–N": [83, 116], "N–Ta–O": [109, 116]}, "zero_point_energy_eV": 2.076, "atoms_Å": "Ta 0.000 0.000 0.000; O 1.267 0.480 -1.135; N -0.353 1.323 1.568; H -0.507 2.313 1.448; H -0.023 1.162 2.516; N 0.611 -1.247 1.550; H 0.754 -0.921 2.503; H 1.152 -2.089 1.416; N -1.647 -0.608 -1.058; H -1.672 -0.610 -2.067; H -2.529 -0.937 -0.696"}}], "notes_on_the_results": {"doubts": ["In the reference determinant of CCSD(T), Ta(NH2)3⁻ is a mixture of spins (⟨S²⟩ is 1.12, against 0.75 for a pure doublet), which makes CCSD(T) and B2GP-PLYP-D3(BJ) less sure.", "In the reference determinant of B2GP-PLYP-D3(BJ), TaO(NH2)3⁺ at the neutral's structure is a mixture of spins (⟨S²⟩ is 0.90, against 0.75 for a pure doublet), which makes B2GP-PLYP-D3(BJ) less sure."]}, "run_times": ["ωB97X-D3(BJ) relaxations of a neutral species, with its vibrations, and its single points in four functionals and with spin–orbit coupling, and its ions at that structure, its Hartree–Fock orbitals and its dipole in small fields, in PySCF (11 atoms): 896 s on 8 vCPUs (Intel Xeon).", "CCSD(T) in a quadruple-zeta basis, in PySCF, 16 runs (8 to 11 atoms): 105 to 1,546 s each on 16 vCPUs (AMD EPYC, Intel Xeon).", "search over the ions' shapes, conformers and spins, with the learned potential OrbMol-v2, 4 runs (3 to 11 atoms): 16 to 57 s each on 4 vCPUs (AMD EPYC).", "ωB97X-D3(BJ) relaxations of a cation, with its vibrations, and its single points in four functionals and with spin–orbit coupling, in PySCF (11 atoms): 1,082 s on 8 vCPUs (AMD EPYC).", "ωB97X-D3(BJ) relaxations of an anion, with its vibrations, and its single points in four functionals and with spin–orbit coupling, in PySCF (11 atoms): 951 s on 8 vCPUs (AMD EPYC).", "search over shapes, conformers and spins, with the learned potential OrbMol-v2 (10 atoms): 41 s on 4 vCPUs (AMD EPYC).", "ωB97X-D3(BJ) relaxations of a neutral species, with its vibrations, and its single points in four functionals and with spin–orbit coupling, and its ions at that structure, its Hartree–Fock orbitals and its dipole in small fields, in PySCF, 4 runs (1 to 10 atoms): 36 to 1,066 s each on 4 vCPUs (AMD EPYC).", "ωB97X-D3(BJ) relaxations of a cation, with its vibrations, and its single points in four functionals and with spin–orbit coupling, in PySCF, 4 runs (1 to 10 atoms): 7 to 774 s each on 4 vCPUs (AMD EPYC).", "ωB97X-D3(BJ) relaxations of an anion, with its vibrations, and its single points in four functionals and with spin–orbit coupling, in PySCF, 4 runs (1 to 10 atoms): 10 to 1,378 s each on 4 vCPUs (AMD EPYC).", "CCSD(T) in a quadruple-zeta basis, in PySCF, 6 runs (1 to 3 atoms): 5 to 10 s each on 4 vCPUs (AMD EPYC)."]}